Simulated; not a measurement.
{"formula": "K2Mg5In3", "space_group": "I4/mmm", "property": "Bader charges", "method": {"name": "r²SCAN, with Bader's analysis of the density", "program": "our DFT code", "known_error": "In our tests on over 100 crystals, our DFT code's and VASP's mean charges of an element differed by 0.01 e in the median, and by about 0.3 e at most, in perchlorates, where our DFT code's match a calculation with all the electrons."}, "notes": ["Sites are numbered by element in the order of the structure's list, and are given only where an element's atoms differ by 0.05 e or more.", "A Bader charge is not an oxidation state: in a salt it's usually smaller, and in an alloy it also counts how the atoms share the space.", "Our own script averages the atoms' charges, and gives any maximum of the density on a bond between two like atoms of a non-metal or metalloid to those atoms.", "Electrons between the atoms, as in an electride, count as an atom's unless the density has a maximum there."], "values": {"mean_charges_e": {"K": 0.71, "Mg": 1.2, "In": -2.48}, "charges_of_unlike_sites_e": {"In1": -3.11, "In2": -2.16}, "mean_basin_volumes_Å3": {"K": 26.1, "Mg": 11.1, "In": 60.6}}, "structure": {"cell": {"a": 4.721, "c": 25.989}, "sites": [["K", "4e", 0, 0, 0.3002], ["Mg", "2a", 0, 0, 0], ["Mg", "8g", 0, 0.5, 0.0777], ["In", "2b", 0, 0, 0.5], ["In", "4e", 0, 0, 0.1474]], "relaxed_in": "r²SCAN", "starting_structure": "a calculated one, made by putting other elements into a structure from the Materials Project or the Crystallography Open Database and relaxing it with the learned potential PET-OMat"}, "ground_state": {"method": "r²SCAN", "program": "our DFT code", "energy_above_hull_meV_per_atom": 8, "magnetic_order": "none"}, "run_times": {"this_property": ["Our DFT code, r²SCAN single point with Bader charges (10 atoms, 324 k-points): 35 s on 4 vCPUs (Intel Xeon)."]}}